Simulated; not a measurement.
{"formula": "MnH2Se2O8", "space_group": "P2_1/c", "property": "altermagnetism and spin splitting", "method": {"name": "r²SCAN+U (U = 1.7 eV on Mn)", "program": "dft", "known_error": "Its classing of a given order agreed with a second analysis for all 137 antiferromagnets in our tests, so it is as sure as the calculated order and structure."}, "notes": ["In the calculated order, spins are opposed in all of the Mn–Mn pairs at 4.89 Å and in none at 5.25 Å. The real crystal's pattern can be another.", "The remaining notes are on the crystal's structure and ground state.", "In our tests on oxides of divalent Mn or Ni, the gap in r²SCAN with a U was mostly too narrow, by up to 1.8 eV.", "r²SCAN+U can choose the wrong magnetic order, or give one to a crystal that really has none."], "structure": {"cell": {"a": 6.894, "b": 10.453, "c": 9.908, "beta": 109.96}, "sites": [["Mn", "4e", 0.1342, 0.0278, 0.3031], ["H", "4e", 0.3, 0.037, 0.8989], ["H", "4e", 0.3104, 0.7124, 0.6938], ["Se", "4e", 0.1301, 0.1805, 0.9863], ["Se", "4e", 0.3411, 0.581, 0.1477], ["O", "4e", 0.0722, 0.6325, 0.6496], ["O", "4e", 0.0941, 0.1679, 0.1389], ["O", "4e", 0.1974, 0.6029, 0.9809], ["O", "4e", 0.1997, 0.5263, 0.2399], ["O", "4e", 0.2046, 0.177, 0.4608], ["O", "4e", 0.3267, 0.0757, 0.9963], ["O", "4e", 0.4311, 0.7294, 0.2158], ["O", "4e", 0.4518, 0.5029, 0.8226]], "relaxed_in": "r²SCAN+U (U = 1.7 eV on Mn)", "starting_structure": "a measured one from the Crystallography Open Database"}, "values": {"is_altermagnet": false, "largest_spin_moment_within_a_sphere_μB": 4.24, "best_other_order_less_best_altermagnet_meV_per_magnetic_atom": -4.5}, "ground_state": {"method": "r²SCAN+U", "program": "dft", "energy_above_hull_meV_per_atom": 30, "magnetic_order": "antiferromagnetic"}, "notes_on_the_results": {"notes": ["It isn't an altermagnet, since a translation takes one spin's atoms to the other's, which makes the two spins' bands the same at every k-point. Of the orders that were searched, the best altermagnet lies 4.5 meV per Mn higher. That compares the best order of each sort on the structure and k-points of the search's rougher runs, and so leaves out what each gains by relaxing."]}}